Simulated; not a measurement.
{"formula": "Lu2Mo4O15", "space_group": "P2_1/c", "property": "dielectric response", "method": {"name": "r²SCAN perturbation theory, at 0 K", "program": "dft", "known_error": "In our tests against measurements, in r²SCAN, electronic permittivities under 5, in transition metals' compounds, were typically 10% off (4 crystals), and static ones under 20 were 4% off (85, mostly measured at room temperature)."}, "notes": ["The indices and the reflectance, at normal incidence, hold well below the gap and above the vibrations, and the polarisability is by Clausius and Mossotti's relation. A single permittivity is a mean over directions, and the single index and the reflectance follow from the mean electronic permittivity. The principal indices are listed lowest first, and the birefringence is their spread.", "Tensors have x along a and y in the plane of a and b, and a Born tensor is that of the atom at its site's listed position, with a row for each direction of the field. An element's sites are numbered in the structure's order.", "The listed frequencies are harmonic, at Γ and transverse, with each degenerate set given once. Stability away from Γ wasn't calculated.", "The remaining notes are on the crystal's structure and ground state.", "In a wide-gap oxide of Ti, V, Nb, Ta, Mo or W, the gap in r²SCAN is typically 0 to 15% below the measured edge of absorption, by our tests."], "structure": {"cell": {"a": 6.743, "b": 9.487, "c": 10.467, "beta": 105}, "sites": [["Lu", "4e", 0.2894, 0.0225, 0.7249], ["Mo", "4e", 0.1196, 0.0969, 0.1568], ["Mo", "4e", 0.4211, 0.7432, 0.9902], ["O", "2a", 0, 0, 0], ["O", "4e", 0.0493, 0.0295, 0.2944], ["O", "4e", 0.1125, 0.2198, 0.6472], ["O", "4e", 0.256, 0.6353, 0.3825], ["O", "4e", 0.2808, 0.6524, 0.0845], ["O", "4e", 0.3793, 0.0559, 0.1835], ["O", "4e", 0.3779, 0.1657, 0.8993], ["O", "4e", 0.475, 0.1242, 0.603]], "relaxed_in": "r²SCAN", "starting_structure": "a calculated one from the Materials Project"}, "values": {"static_permittivity": 8.76, "electronic_permittivity": 3.53, "ionic_permittivity": 5.22, "refractive_index": 1.88, "principal_refractive_indices": [1.847, 1.888, 1.903], "birefringence": 0.056, "reflectance_below_the_gap": 0.093, "electronic_polarisability_Å3_per_formula_unit": 35.3, "static_permittivity_tensor": [[9.14, 0, -0.23], [0, 9.07, 0], [-0.23, 0, 8.06]], "electronic_permittivity_tensor": [[3.47, 0, -0.07], [0, 3.62, 0], [-0.07, 0, 3.51]], "born_charges_e": [{"site": "Lu", "mean": 4.88, "tensor": [[4.64, -0.37, 0.03], [0.22, 5.37, -0.3], [-0.99, -0.2, 4.62]]}, {"site": "Mo1", "mean": 4.68, "tensor": [[5.3, 0.45, -0.33], [-0.41, 4.35, 0.34], [0.7, 0.91, 4.38]]}, {"site": "Mo2", "mean": 4.08, "tensor": [[3.53, -0.22, -0.17], [0.1, 4.36, -0.45], [-0.1, 0.09, 4.36]]}, {"site": "O1", "mean": -2.31, "tensor": [[-1.04, -0.26, -0.63], [-0.33, -1.77, -2.26], [-1.02, -2.18, -4.13]]}, {"site": "O2", "mean": -1.71, "tensor": [[-2.39, -0.73, 0.96], [-0.59, -1.05, 0.66], [0.84, 0.62, -1.69]]}, {"site": "O3", "mean": -1.75, "tensor": [[-1.04, 0.68, -0.26], [0.26, -3.5, 0.2], [-0.18, 0.68, -0.72]]}, {"site": "O4", "mean": -1.97, "tensor": [[-1.95, -0.57, -0.55], [-0.86, -2.13, -1.44], [-0.56, -1.15, -1.82]]}, {"site": "O5", "mean": -1.81, "tensor": [[-1.42, -0.66, 0.7], [-0.95, -2.04, 1.35], [1.07, 1.28, -1.98]]}, {"site": "O6", "mean": -1.74, "tensor": [[-3.3, 0.61, -0.41], [0.67, -0.93, 0.14], [-0.6, 0.13, -1.0]]}, {"site": "O7", "mean": -1.71, "tensor": [[-1.25, -0.41, -0.56], [-0.67, -1.66, -0.99], [-0.91, -0.98, -2.23]]}, {"site": "O8", "mean": -1.77, "tensor": [[-1.58, -0.77, 0.89], [-1.02, -1.9, 1.02], [1.22, 1.24, -1.84]]}], "infrared_active_frequencies_cm-1": [54, 65, 65, 69, 87, 101, 103, 108, 108, 124, 129, 143, 144, 147, 153, 160, 162, 169, 174, 177, 197, 206, 209, 221, 240, 254, 268, 275, 276, 288, 289, 307, 309, 310, 324, 328, 342, 346, 347, 351, 360, 377, 379, 393, 395, 410, 416, 777, 778, 809, 809, 830, 845, 846, 852, 866, 870, 942, 958, 963, 967, 975, 978], "permittivity_that_each_adds": [0.01, 0.0, 0.01, 0.0, 0.04, 0.0, 0.16, 0.36, 0.02, 0.24, 0.21, 0.28, 0.05, 0.06, 0.1, 0.2, 0.05, 0.37, 0.35, 0.6, 0.02, 0.03, 0.03, 0.0, 0.07, 0.08, 0.03, 0.01, 0.21, 0.0, 0.02, 0.0, 0.01, 0.1, 0.02, 0.09, 0.02, 0.02, 0.01, 0.0, 0.08, 0.01, 0.0, 0.11, 0.01, 0.02, 0.0, 0.14, 0.1, 0.08, 0.16, 0.0, 0.1, 0.19, 0.09, 0.15, 0.04, 0.01, 0.01, 0.03, 0.01, 0.0, 0.0], "other_optical_frequencies_cm-1": [57, 67, 72, 87, 90, 90, 100, 103, 111, 117, 124, 138, 140, 140, 149, 153, 158, 164, 180, 189, 206, 210, 229, 230, 245, 247, 250, 267, 277, 290, 301, 309, 326, 327, 328, 329, 348, 348, 360, 364, 375, 382, 403, 407, 415, 428, 795, 803, 822, 844, 847, 851, 856, 866, 870, 949, 955, 958, 972, 988], "highest_polar_longitudinal_frequency_cm-1": 1000}, "ground_state": {"method": "r²SCAN", "program": "dft", "energy_above_hull_meV_per_atom": 0, "magnetic_order": "none"}, "notes_on_the_results": {"notes": ["Of the 5.22 that the ions add to the mean permittivity, 0.60 comes from the vibration at 177 cm⁻¹ (kinetic energy 46% O, 33% Lu and 21% Mo). The lowest vibration that adds 0.1 or more is at 103 cm⁻¹ (51% O and 40% Mo), and adds 0.16. The polar vibrations' mean frequency, weighted by what each adds and taken over inverse squares, is 176 cm⁻¹. That leaves out those under 103 cm⁻¹, which together add only 0.07.", "The lowest optical vibration's kinetic energy is 60% O and 37% Mo, and the highest one's 86% O and 14% Mo.", "The structure's symmetry forbids piezoelectricity."]}, "run_times": {"this_property": ["r²SCAN DFPT Γ-point phonons, permittivity and Born charges with their ground state (42 atoms, 20 k-points, further k-points of its own for the field's response): 4.1 min on 16 vCPUs (AMD EPYC)."]}}